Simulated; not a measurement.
{"formula": "CeAc2PaN4", "space_group": "P2/m", "property": "magnetic ground state among collinear orders", "method": {"name": "r²SCAN", "program": "dft", "known_error": "On compounds of Ce, Yb and the actinides in our tests, it told rightly whether a magnet has a net moment or is an antiferromagnet in 29 of 41, and gave moments to 30 of 43 that have no magnetic order."}, "notes": ["The moments are spins alone, and a site's is that within a sphere whose radius is about 0.4 of its atom's shortest bond.", "The values with spin–orbit coupling rest on a further run, with no atom moved and the spins started along c. All the others leave it out.", "Few compounds of Pa have been made, so a missing competing phase is likelier than usual.", "r²SCAN leaves the 4f electron of trivalent Ce at the Fermi level, which can make an insulator a metal. A partly filled 4f shell has several states in r²SCAN, and a calculation can end in one that is up to 0.1 eV per atom above the lowest.", "DFT can miss strong correlation in the 5f bands of protactinium, so the real states at the Fermi level may be quite different.", "r²SCAN can give a metal moments that are too large, or that the real one lacks, and can choose the wrong order.", "The moment on Ce is the spin alone, without the orbital moment, which opposes the spin and is usually larger."], "caution": "Some of these results are doubtful; see the notes after them.", "structure": {"cell": {"a": 6.346, "b": 3.667, "c": 6.507, "beta": 108.79}, "sites": [["Ce", "1a", 0, 0, 0], ["Ac", "1f", 0, 0.5, 0.5], ["Ac", "1g", 0.5, 0, 0.5], ["Pa", "1e", 0.5, 0.5, 0], ["N", "2m", 0.2838, 0, 0.803], ["N", "2n", 0.2553, 0.5, 0.2017]], "relaxed_in": "r²SCAN", "starting_structure": "a calculated one from the Alexandria database"}, "values": {"magnetic_order": "antiferromagnetic", "kind_of_order_is_decided_in_this_method": true, "net_moment_μB_per_formula_unit": 0.0, "site_moments_μB": {"Ce": [0.53, -0.53]}, "with_spin_orbit": {"sizes_of_spin_moments_μB": {"Ce": 0.52}}, "without_it_on_the_same_k_points": {"sizes_of_spin_moments_μB": {"Ce": 0.54}}, "list_of_orders": [{"order": "the ground state's order (spins opposed in none of the Ce–Ce pairs at 3.67 Å, all at 6.35 Å and all at 6.51 Å)", "energy_meV_per_magnetic_atom": -15.2}, {"order": "spins opposed in none of the Ce–Ce pairs at 3.67 Å, none at 6.35 Å and all at 6.51 Å", "energy_meV_per_magnetic_atom": -14.7}, {"order": "spins opposed in all of the Ce–Ce pairs at 3.67 Å, all at 6.35 Å and none at 6.51 Å", "energy_meV_per_magnetic_atom": -13.1}, {"order": "spins opposed in half of the Ce–Ce pairs at 3.67 Å, all at 6.35 Å and none at 6.51 Å", "energy_meV_per_magnetic_atom": -7.0}, {"order": "parallel spins", "energy_meV_per_magnetic_atom": 0}]}, "ground_state": {"method": "r²SCAN", "program": "dft", "energy_above_hull_meV_per_atom": 5}, "notes_on_the_results": {"notes": ["By their coarse meshes of k-points, the list's energies can be several meV off.", "Spins are parallel out to 3.67 Å, and opposed in all of the Ce–Ce pairs at 6.35 Å and in all at 6.51 Å. The spins form alternating (1 0 −1) layers, 5.2 Å apart.", "This is the lowest state found from ten collinear starts. The list's distances and energies, per Ce, are from rougher runs with fewer k-points, on the structure relaxed from parallel spins. With the full k-points, and relaxed only where that promised a gain, this state lies 11.8 meV per Ce below parallel spins. Relaxing this order promised next to no gain, so its structure is the one to which the parallel start relaxed. The list leaves out further states, from −6.2 up."]}}